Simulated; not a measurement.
{"formula": "Sr2PtInO6", "space_group": "Fm-3m", "property": "magnetic ground state among collinear orders", "method": {"name": "r²SCAN", "program": "dft", "known_error": "On oxides and halides that come out as metals without a U in our tests, it told rightly whether a magnet has a net moment or is an antiferromagnet in 25 of 44, and gave moments to 32 of 38 that have no magnetic order. Its competing phases and elements may have used any of our builds. Put on one zero, their energies agreed within 0.13 meV per atom in nine of ten, but about one magnetic run in fifty ended in another state."}, "notes": ["The moments are spins alone, and a site's is that within a sphere whose radius is about 0.4 of its atom's shortest bond.", "The values with spin–orbit coupling rest on a further run, with no atom moved and the spins started along c. All the others leave it out.", "Without a U, r²SCAN can turn an insulating oxide or halide with moments into a metal.", "The magnetic orders were compared without spin–orbit coupling, which is strong on Pt, and can change which is lowest.", "r²SCAN can give a metal moments that are too large, or that the real one lacks, and can choose the wrong order."], "caution": "Some of these results are doubtful; see the notes after them.", "structure": {"cell": {"a": 8.096}, "sites": [["Sr", "8c", 0.25, 0.25, 0.25], ["Pt", "4a", 0, 0, 0], ["In", "4b", 0.5, 0.5, 0.5], ["O", "24e", 0.2419, 0, 0]], "relaxed_in": "r²SCAN", "starting_structure": "a calculated one from the Alexandria database"}, "values": {"magnetic_order": "ferromagnetic", "kind_of_order_is_decided_in_this_method": true, "net_moment_μB_per_formula_unit": 0.99, "magnetisation_T": 0.087, "site_moments_μB": {"Pt": 0.33, "O": 0.09}, "spin_polarisation_at_fermi_level_percent": -64, "with_spin_orbit": {"sizes_of_spin_moments_μB": {"Pt": 0.05}, "net_spin_moment_μB_per_formula_unit": 0.14}, "without_it_on_the_same_k_points": {"sizes_of_spin_moments_μB": {"Pt": 0.33}, "net_spin_moment_μB_per_formula_unit": 1.0}, "list_of_orders": [{"order": "parallel spins", "energy_meV_per_magnetic_atom": 0}, {"order": "no moments", "energy_meV_per_magnetic_atom": 5.1}]}, "ground_state": {"method": "r²SCAN", "program": "dft", "energy_above_hull_meV_per_atom": 56}, "notes_on_the_results": {"notes": ["By their coarse meshes of k-points, the list's energies can be several meV off.", "The polarisation is averaged over about 0.1 eV, and is negative since it favours the minority spin.", "This is the lowest state found from eight collinear starts. The list's distances and energies, per Pt, are from rougher runs with fewer k-points, on the structure relaxed from parallel spins. With the full k-points, and relaxed only where that promised a gain, the best other state lies 7.5 meV per Pt higher.", "The Pt ions lie on a symmetry axis and, by a rough count from the net moment, may have their d level partly filled. Uniform strains that split it led to no clearly lower state, but no run started from a Jahn–Teller distortion that alternates from ion to ion. So r²SCAN could have missed a gap that needs such a distortion, or an order of the orbitals or charges.", "The majority spin has a gap of 1.23 eV, with the Fermi level within 0.05 eV of its lower edge."]}}